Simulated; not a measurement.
{"formula": "RbZnBr3", "space_group": "Cmc2_1", "property": "spin–orbit splittings at the band edges", "method": {"name": "r²SCAN with spin–orbit coupling", "program": "dft", "known_error": "In our tests on 11 semiconductors with no atom heavier than tellurium, r²SCAN's split-off energies were typically 5% under the measured ones (in Carrier and Wei, arXiv:cond-mat/0403409), while its gaps are usually too narrow, and its spin splittings have had only one test against measurement (Sakano et al., arXiv:1205.3005)."}, "notes": ["The bands, and so the gap, were made self-consistent with spin–orbit coupling, with no atom moved.", "The remaining notes are on the crystal's structure and ground state.", "The gap of a halide in r²SCAN+rVV10 is typically 25 to 35% too narrow, by our tests."], "caution": "Some of these results are doubtful; see the notes after them.", "values": {"r²SCAN_gap_without_the_coupling_eV": 4.18, "r²SCAN_gap_with_the_coupling_eV": 4.06, "valence_top_at": "Γ", "conduction_bottom_at": "Γ", "valence_spin_splitting_meV": 0, "valence_spin_splitting_coefficient_α_eV_Å": "under 0.05", "conduction_spin_splitting_meV": 0, "conduction_spin_splitting_coefficient_α_eV_Å": "under 0.05"}, "structure": {"cell": {"a": 7.675, "b": 13.342, "c": 6.274}, "sites": [["Rb", "4a", 0, 0.1362, 0], ["Zn", "4a", 0, 0.4279, 0.1223], ["Br", "4a", 0, 0.3979, 0.5098], ["Br", "8b", 0.2314, 0.1412, 0.508]], "relaxed_in": "r²SCAN+rVV10", "starting_structure": "a calculated one from the Open Quantum Materials Database"}, "ground_state": {"method": "r²SCAN+rVV10", "program": "dft", "energy_above_hull_meV_per_atom": 9, "magnetic_order": "none"}, "notes_on_the_results": {"notes": ["Without the coupling, the valence edge at Γ has three levels within 137 meV. With it, the second pair of levels there lies 83 meV lower than the first, and the third 186 meV lower. The closest fit to one threefold level has a split-off energy of 113 meV. That doesn't count as a value, since without the coupling another level lies only 16 meV beyond them, and may be among those pairs.", "Without the coupling, the conduction edge isn't a threefold level that lies clear of the other bands, so it gets no split-off energy.", "Spins at the valence edge: the band's two branches lie within 1 meV of each other. Near Γ they have no splitting that is linear in k, or one with a coefficient under 0.05 eV Å. The fit gives about 0.044, which is too small to be resolved here.", "Spins at the conduction edge: the band's two branches lie within 1 meV of each other. Near Γ they have no splitting that is linear in k, or one with a coefficient under 0.05 eV Å. The fit gives about 0.023, which is too small to be resolved here.", "The remaining notes are on the crystal's structure and ground state.", "The crystal's relaxation moved far from the starting structure.", "The crystal's relaxation began in space group P2_1 with 10 atoms in the primitive cell, and ended within 0.03 Å of the higher symmetry of space group Cmc2_1."]}, "run_times": {"this_property": ["r²SCAN single point, 2 runs (10 atoms): 16 s (36 k-points) and 34 s (120 k-points) on 4 vCPUs (Intel Xeon).", "r²SCAN single point with band energies (10 atoms, 36 k-points, bands at 76 k-points): 9 s on 16 vCPUs (Intel Xeon).", "r²SCAN single point with band energies (10 atoms, 36 k-points, bands at 11 k-points): 16 s on 4 vCPUs (Intel Xeon).", "r²SCAN+SOC single point with band energies (10 atoms, 36 k-points, with a search for the band edges over many further k-points): 41 s on 16 vCPUs (Intel Xeon).", "Together these used 18 vCPU-minutes."]}}